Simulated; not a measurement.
{"formula": "Sc3Cu4Ge2", "space_group": "P-62m", "property": "orbital make-up of the electronic states", "method": {"name": "r²SCAN, with Löwdin's projections of the states", "program": "our DFT code", "known_error": "In our tests on 61 crystals, our DFT code and VASP agreed within 0.05 eV on a centre and 1 point on a share nine times in ten, but another choice of orbitals often changes a share by 10 to 60% of itself, and typically moves a centre by 0.1 eV, or by 0.3 for an early metal's d and 0.7 for a metal's p."}, "notes": ["Our DFT code projects the states on free atoms' orbitals, made orthogonal by Löwdin's method, and our own script averages over energy, so counts and shares are approximate.", "A shell's centre is the mean energy of the middle 80% of its filled states, over all its element's atoms, and its marks are the means around their 10% and 90% points. Its count includes its share of the bonds, so a formally empty shell has one too.", "Energies are from the Fermi level, and states are counted down to −12 eV, or −17 for Sc 3d, Ge 4s and Ge 4p. A shell may have gaps between its marks, so its centre is a mean and needn't be a level. Weight in a distant band can pull a mark far out, and the centre too.", "Densities of states are of both spins, and are converged to about 5%, except beside narrow peaks and in dips. Those at the Fermi level are averaged over about 0.1 eV, so beside a steep edge they take in its tail.", "The rest of the states lies in shells that aren't named, such as most elements' outer s, or in no orbital, as between the atoms. Most metals' empty p shells aren't projected on, so their neighbours' counts and shares take in part of that weight.", "The d shell of Sc is wide enough to take in part of the neighbours' states, so its weight in the filled states and at the Fermi level can be too high."], "structure": {"cell": {"a": 6.479, "c": 3.916}, "sites": [["Sc", "3f", 0.4098, 0, 0], ["Cu", "1a", 0, 0, 0], ["Cu", "3g", 0.7619, 0, 0.5], ["Ge", "2d", "1/3", "2/3", 0.5]], "relaxed_in": "r²SCAN", "starting_structure": "a calculated one from the Alexandria database"}, "values": {"filled_shells": {"Sc 3d": {"electrons_per_atom": 1.9, "centre_eV": -1.96, "lower_mark_eV": -5.7, "upper_mark_eV": -0.2}, "Cu 3d": {"electrons_per_atom": 9.7, "centre_eV": -3.09, "lower_mark_eV": -4.1, "upper_mark_eV": -2.0}, "Ge 4s": {"electrons_per_atom": 1.4, "centre_eV": -8.84, "lower_mark_eV": -9.9, "upper_mark_eV": -4.6}, "Ge 4p": {"electrons_per_atom": 3.5, "centre_eV": -2.66, "lower_mark_eV": -4.9, "upper_mark_eV": -0.7}}, "states_at_the_fermi_level_per_eV_per_atom": 0.47, "mean_states_per_eV_per_atom_in_ranges_from_the_fermi_level": {"−1.5 to 0 eV": 0.6, "−0.3 to 0 eV": 0.56, "0 to 0.3 eV": 0.4, "0 to 1.5 eV": 0.38}, "shares_at_the_fermi_level_percent": {"Sc 3d": 51, "Cu 3d": 13, "Ge 4p": 12, "Ge 4s": 1, "the rest": 23}, "states_at_the_fermi_level_per_eV_per_atom_of_its_element": {"Sc 3d": 0.72, "Cu 3d": 0.14, "Ge 4s": 0.015, "Ge 4p": 0.26}}, "ground_state": {"method": "r²SCAN", "program": "our DFT code", "energy_above_hull_meV_per_atom": 4, "magnetic_order": "none"}, "notes_on_the_results": {"notes": ["Within 1.5 eV of the Fermi level the density of states, per eV and atom and averaged over about 0.1 eV, is highest (0.70) at −1.10 eV. Within 1.5 eV of the Fermi level it is lowest (0.33) at +0.40 eV."]}, "run_times": {"this_property": ["Our DFT code, r²SCAN single point with density of states (9 atoms, 441 k-points, 2,448-point k-mesh for the density of states): 23 s on 16 vCPUs (AMD EPYC)."]}}